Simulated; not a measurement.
{"formula": "V3AuC2", "space_group": "P6_3/mmc", "property": "Bader charges", "method": {"name": "r²SCAN, with Bader's analysis of the density", "program": "our DFT code", "known_error": "In our tests on over 100 crystals, our DFT code's and VASP's mean charges of an element differed by 0.01 e in the median, and by about 0.3 e at most, in perchlorates, where our DFT code's match a calculation with all the electrons."}, "notes": ["Sites are numbered by element in the order of the structure's list, and are given only where an element's atoms differ by 0.05 e or more.", "A Bader charge is not an oxidation state: in a salt it's usually smaller, and in an alloy it also counts how the atoms share the space.", "Our own script averages the atoms' charges, and gives any maximum of the density on a bond between two like atoms of a non-metal or metalloid to those atoms.", "Electrons between the atoms, as in an electride, count as an atom's unless the density has a maximum there.", "The values leave out spin–orbit coupling."], "structure": {"cell": {"a": 2.952, "c": 17.971}, "sites": [["V", "2a", 0, 0, 0], ["V", "4f", "1/3", "2/3", 0.1238], ["Au", "2b", 0, 0, 0.25], ["C", "4f", "1/3", "2/3", 0.5691]], "relaxed_in": "r²SCAN", "starting_structure": "a calculated one from the Open Quantum Materials Database"}, "values": {"mean_charges_e": {"V": 1.42, "Au": -0.81, "C": -1.73}, "charges_of_unlike_sites_e": {"V1": 1.52, "V2": 1.37}, "mean_basin_volumes_Å3": {"V": 8.6, "Au": 20.9, "C": 10.6}}, "ground_state": {"method": "r²SCAN", "program": "our DFT code", "energy_above_hull_meV_per_atom": 48, "magnetic_order": "none"}, "run_times": {"this_property": ["Our DFT code, r²SCAN single point with Bader charges (12 atoms, 867 k-points): 22 s on 4 vCPUs (AMD EPYC)."]}}